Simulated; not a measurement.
{"formula": "Ti3Hg", "space_group": "Pm-3m", "property": "relaxed structure and formation energy", "method": {"name": "r²SCAN", "program": "our DFT code", "known_error": "On alloys and other crystals with few anions or none in our tests, it missed measured formation enthalpies by 0.05 eV per atom and volumes by 1.5% on average. Its competing phases and elements may have used any of our builds. Put on one zero, their energies agreed within 0.13 meV per atom in nine of ten, but about one magnetic run in fifty ended in another state."}, "notes": ["A learned potential took the relaxation's first steps, and DFT finished it. No distortion of lower symmetry was looked for, except any that an order of spins or orbitals brings, so the crystal may be unstable against one.", "The values with spin–orbit coupling rest on a further run, with no atom moved and the spins started along c. All the others leave it out. In our tests on six compounds, our DFT code and VASP differed by 0.01 eV per atom on average in the coupling's effect on the formation energy.", "The hull is built from a list of measured and predicted phases of these elements, in the same method. Most of those were relaxed by a learned potential and then loosely by DFT, which in a few left the potential's cell as it was.", "In our tests the cohesive energies of 22 transition metals missed by 0.4 eV per atom on average, and a compound carries its elements' errors in proportion.", "The states at the Fermi level are averaged over about 0.1 eV.", "A real form can lie above another if it is made at high pressure or temperature. DFT can also misrank two forms, as r²SCAN puts rutile above anatase, and hcp Co above bcc.", "r²SCAN can give a metal moments that are too large, or that the real one lacks, and can choose the wrong order."], "structure": {"cell": {"a": 4.16}, "sites": [["Ti", "3c", 0, 0.5, 0.5], ["Hg", "1a", 0, 0, 0]], "relaxed_in": "r²SCAN", "before_relaxation": {"source": "a calculated one from the Materials Project", "space_group": "Pm-3m", "cell": {"a": 4.14}, "sites": [["Ti", "3c", 0, 0.5, 0.5], ["Hg", "1a", 0, 0, 0]]}}, "values": {"formation_energy_eV_per_atom": -0.109, "energy_above_hull_meV_per_atom": 35, "cohesive_energy_eV_per_atom": 3.74, "band_gap_eV": 0.0, "states_at_fermi_level_per_eV_per_atom": 0.6, "unenhanced_sommerfeld_coefficient_mJ_per_K2_per_mol_of_atoms": 1.41, "density_g_per_cm3": 7.94, "volume_Å3_per_atom": 18.0, "magnetic_order": "ferromagnetic", "kind_of_order_is_decided_in_this_method": true, "net_moment_μB_per_formula_unit": 4.12, "formation_energy_with_spin_orbit_eV_per_atom": -0.158, "band_gap_with_spin_orbit_eV": 0.0, "states_at_fermi_level_with_spin_orbit_per_eV_per_atom": 0.6, "dimensions_of_bonding": 3, "is_polar": false, "nearest_neighbours_Å": {"Ti–Hg": 2.94, "Ti–Ti": 2.94}, "neighbours": {"Ti": "8 Ti at 2.94 Å and 4 Hg at 2.94 Å [cuboctahedron]", "Hg": "12 Ti at 2.94 Å [cuboctahedron]"}, "lowest_mixture_of_other_formulas": [{"formula": "Ti5Hg", "space_group": "Cmmm", "share_of_atoms": 0.5, "formation_energy_eV_per_atom": -0.075, "structure_is_from": "Alexandria"}, {"formula": "Ti2Hg", "space_group": "I4/mmm", "share_of_atoms": 0.5, "formation_energy_eV_per_atom": -0.103, "structure_is_by_analogy": true}], "energy_above_that_mixture_meV_per_atom": -20}, "measured": ["Measured: volume 18.07 Å³/atom (diffraction)."], "notes_on_the_results": {"notes": ["The formation energy is relative to ω-Ti (lower in r²SCAN than its usual form) and solid Hg.", "The crystal lies 35 meV per atom above another structure of this formula, a measured one (COD 1523041) in space group Pm-3n. That structure has a formation energy of −0.144 eV per atom and 17.3 Å³ per atom, and is listed with 8 atoms in its primitive cell. On its own mesh of k-points, that structure's gap is zero in r²SCAN.", "The relaxed crystal is itself among the listed phases, one from the Materials Project, and the Materials Project or the COD lists a sample in its space group."]}, "run_times": {"relaxation_and_ground_state": ["Our DFT code, r²SCAN single point, 10 runs: from 4 s (4 atoms, 686 k-points, light settings) to 35 s (8 atoms, 576 k-points, spin-polarised) on 4 vCPUs (AMD EPYC), summing to 2.0 min.", "Our DFT code, r²SCAN single point (16 atoms, 256 k-points, spin-polarised, light settings): 11 s on 16 vCPUs (AMD EPYC).", "Our DFT code, r²SCAN relaxation (4 atoms, 9×9×9 k-mesh, spin-polarised, 5 steps): 9 s on 4 vCPUs (AMD EPYC).", "Our DFT code, r²SCAN relaxation, 2 runs (spin-polarised): 9 s (4 atoms, 2,916 k-points, 4 steps) and 13 s (8 atoms, 294 k-points, 5 steps) on 16 vCPUs (AMD EPYC).", "Our DFT code, r²SCAN single point with band energies (4 atoms, 2,916 k-points, bands at 118 k-points, spin-polarised): 18 s on 4 vCPUs (AMD EPYC).", "Our DFT code, r²SCAN single point with density of states (4 atoms, 2,048 k-points, spin-polarised): 15 s on 4 vCPUs (AMD EPYC).", "Our DFT code, r²SCAN+SOC single point with density of states, 2 runs (4 atoms, 2,048 k-points): 22 to 32 s each on 16 vCPUs (AMD EPYC).", "Together these used 34 vCPU-minutes."]}}